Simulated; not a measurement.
{"formula": "Li2ZnGeO4", "space_group": "Pc", "property": "relaxed structure and formation energy", "method": {"name": "r²SCAN", "program": "dft", "known_error": "On oxides and halides in our tests, it missed measured formation enthalpies by 0.07 eV per atom and volumes by 1% on average. Its competing phases and elements may have used any of our builds. Put on one zero, their energies agreed within 0.13 meV per atom in nine of ten, but about one magnetic run in fifty ended in another state."}, "notes": ["A learned potential took the relaxation's first steps, and DFT finished it. No distortion of lower symmetry was looked for, except any that an order of spins or orbitals brings, so the crystal may be unstable against one.", "The hull is built from a list of measured and predicted phases of these elements, in the same method. Most of those were relaxed by a learned potential and then loosely by DFT, which in a few left the potential's cell as it was.", "A label such as Li1 counts that element's sites, in the structure's order.", "The formation energy is relative to bcc Li, hcp Zn, diamond Ge and O₂ molecules.", "Our list of phases has no other structure of this formula, so none was compared.", "The gap in r²SCAN is typically 20 to 30% too narrow, by our tests."], "structure": {"cell": {"a": 5.028, "b": 5.421, "c": 8.069, "beta": 128.33}, "sites": [["Li", "2a", 0, 0.164, 0], ["Li", "2a", 0.2512, 0.3282, 0.7515], ["Zn", "2a", 0.7462, 0.3343, 0.2477], ["Ge", "2a", 0.4946, 0.1682, 0.5003], ["O", "2a", 0.1436, 0.1751, 0.4997], ["O", "2a", 0.3778, 0.3221, 0.2711], ["O", "2a", 0.6083, 0.1386, 0.0005], ["O", "2a", 0.8375, 0.3211, 0.7289]], "relaxed_in": "r²SCAN", "before_relaxation": {"source": "a calculated one from the Materials Project", "space_group": "Pc", "cell": {"a": 5.122, "b": 5.501, "c": 8.217, "beta": 128.35}, "sites": [["Li", "2a", 0, 0.1627, 0], ["Li", "2a", 0.2513, 0.3282, 0.7516], ["Zn", "2a", 0.7461, 0.3326, 0.2478], ["Ge", "2a", 0.4949, 0.1697, 0.5003], ["O", "2a", 0.1458, 0.1767, 0.4994], ["O", "2a", 0.3796, 0.3212, 0.2718], ["O", "2a", 0.608, 0.1368, 0.001], ["O", "2a", 0.836, 0.3219, 0.728]]}}, "values": {"formation_energy_eV_per_atom": -2.045, "energy_above_hull_meV_per_atom": 0, "cohesive_energy_eV_per_atom": 4.53, "band_gap_eV": 3.85, "gap_is_direct": true, "least_direct_gap_eV": 3.85, "density_g_per_cm3": 4.16, "volume_Å3_per_atom": 10.78, "magnetic_order": "none", "dimensions_of_bonding": 3, "is_polar": true, "nearest_neighbours_Å": {"Ge–O": 1.76, "Li–O": 1.94, "Zn–O": 1.95}, "neighbours": {"Li1 and Li2": "4 O at 1.94 to 1.99 Å [LiO₄ tetrahedron, angles 107 to 119°]", "Zn": "4 O at 1.95 to 1.98 Å [ZnO₄ tetrahedron]", "Ge": "4 O (3 at 1.76 and 1 at 1.77 Å) [GeO₄ tetrahedron]", "O1, O2, O3 and O4": "1 Ge at 1.76 to 1.77 Å, 2 Li at 1.94 to 1.99 Å and 1 Zn at 1.95 to 1.98 Å"}, "shortest_distances_of_other_pairs_Å": {"Li–Ge": 3.07, "Li–Li": 3.09, "Zn–Ge": 3.1, "Li–Zn": 3.1}, "lowest_mixture_of_other_formulas": [{"formula": "Li2GeO3", "space_group": "C2/c", "share_of_atoms": 0.75, "formation_energy_eV_per_atom": -2.133, "structure_is_by_analogy": true}, {"formula": "ZnO", "space_group": "P6_3mc", "share_of_atoms": 0.25, "formation_energy_eV_per_atom": -1.636, "structure_is_from": "the Materials Project"}], "energy_above_that_mixture_meV_per_atom": -35}, "notes_on_the_results": {"notes": ["Through its 4 O, each Li shares corners with 4 Li (Li–O–Li 102 to 107°), 4 Zn and 4 Ge. Through its 4 O, Zn shares corners with 8 Li and 4 Ge. Through its 4 O, Ge shares corners with 8 Li and 4 Zn.", "The Li₂GeO₃ in the mixture lies 5 meV per atom below a measured form, which is in space group Cmc2_1 (COD 8103600).", "The relaxed crystal is itself among the listed phases, one from the Materials Project, and the Materials Project or the COD lists a sample in its space group.", "No moments survive from a start with parallel spins.", "The band gap is direct, at Γ."]}, "run_times": {"relaxation_and_ground_state": ["r²SCAN single point (16 atoms, 54 k-points, spin-polarised): 20 s on 4 vCPUs (AMD EPYC).", "r²SCAN single point (16 atoms, 240 k-points): 11 s on 16 vCPUs (AMD EPYC).", "r²SCAN relaxation (16 atoms, 54 k-points, 4 steps): 9 s on 16 vCPUs (AMD EPYC).", "r²SCAN single point with band energies (16 atoms, 54 k-points, bands at 127 k-points): 10 s on 16 vCPUs (AMD EPYC).", "r²SCAN single point with band energies (16 atoms, 54 k-points, bands at 5 k-points): 10 s on 4 vCPUs (AMD EPYC).", "Together these used 10 vCPU-minutes."]}}